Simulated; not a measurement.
{"formula": "YNi6Ga6", "space_group": "Immm", "property": "orbital make-up of the electronic states", "method": {"name": "r²SCAN, with Löwdin's projections of the states", "program": "our DFT code", "known_error": "In our tests on 61 crystals, our DFT code and VASP agreed within 0.05 eV on a centre and 1 point on a share nine times in ten, but another choice of orbitals often changes a share by 10 to 60% of itself, and typically moves a centre by 0.1 eV, or by 0.3 for an early metal's d and 0.7 for a metal's p."}, "notes": ["Our DFT code projects the states on free atoms' orbitals, made orthogonal by Löwdin's method, and our own script averages over energy, so counts and shares are approximate.", "A shell's centre is the mean energy of the middle 80% of its filled states, over all its element's atoms, and its marks are the means around their 10% and 90% points. Its count includes its share of the bonds, so a formally empty shell has one too.", "Energies are from the Fermi level, and states are counted down to −12 eV, or −17 for Y 4d, Ga 4s and Ga 4p. A shell may have gaps between its marks, so its centre is a mean and needn't be a level. Weight in a distant band can pull a mark far out, and the centre too.", "Densities of states are of both spins, and are converged to about 5%, except beside narrow peaks and in dips. Those at the Fermi level are averaged over about 0.1 eV, so beside a steep edge they take in its tail.", "The rest of the states lies in shells that aren't named, such as most elements' outer s, or in no orbital, as between the atoms. Most metals' empty p shells aren't projected on, so their neighbours' counts and shares take in part of that weight.", "The d shell of Y is wide enough to take in part of the neighbours' states, so its weight in the filled states and at the Fermi level can be too high."], "caution": "The crystal's structure or ground state is in some doubt; see the notes after the results.", "structure": {"cell": {"a": 4.968, "b": 8.181, "c": 8.576}, "sites": [["Y", "2a", 0, 0, 0], ["Ni", "4h", 0, 0.2625, 0.5], ["Ni", "8k", 0.25, 0.25, 0.25], ["Ga", "4g", 0, 0.3436, 0], ["Ga", "4i", 0, 0, 0.3462], ["Ga", "4j", 0.5, 0, 0.1883]], "relaxed_in": "r²SCAN", "starting_structure": "a calculated one from the Open Quantum Materials Database"}, "values": {"filled_shells": {"Y 4d": {"electrons_per_atom": 2.4, "centre_eV": -3.13, "lower_mark_eV": -7.2, "upper_mark_eV": -0.5}, "Ni 3d": {"electrons_per_atom": 8.8, "centre_eV": -2.11, "lower_mark_eV": -3.7, "upper_mark_eV": -0.9}, "Ga 4s": {"electrons_per_atom": 1.1, "centre_eV": -6.82, "lower_mark_eV": -10.2, "upper_mark_eV": -2.5}, "Ga 4p": {"electrons_per_atom": 2.3, "centre_eV": -3.92, "lower_mark_eV": -8.5, "upper_mark_eV": -0.8}}, "states_at_the_fermi_level_per_eV_per_atom": 0.56, "mean_states_per_eV_per_atom_in_ranges_from_the_fermi_level": {"−1.5 to 0 eV": 1.07, "−0.3 to 0 eV": 0.48, "0 to 0.3 eV": 0.64, "0 to 1.5 eV": 0.39}, "shares_at_the_fermi_level_percent": {"Ni 3d": 56, "Ga 4p": 29, "Y 4d": 7, "Ga 4s": 3, "the rest": 4}, "states_at_the_fermi_level_per_eV_per_atom_of_its_element": {"Y 4d": 0.54, "Ni 3d": 0.69, "Ga 4s": 0.039, "Ga 4p": 0.36}}, "ground_state": {"method": "r²SCAN", "program": "our DFT code", "energy_above_hull_meV_per_atom": 8, "magnetic_order": "ferromagnetic", "kind_of_order_is_decided_in_this_method": false}, "notes_on_the_results": {"notes": ["Within 1.5 eV of the Fermi level the density of states, per eV and atom and averaged over about 0.1 eV, is highest (2.56) at −1.25 eV. It stays above half of that from −1.68 to −1.02 eV, which reaches beyond those 1.5 eV. Within 1.5 eV of the Fermi level it is lowest (0.26) at the upper end of that range.", "The remaining notes are on the crystal's structure and ground state.", "The magnetic order is undecided, since the lowest states are too close to rank with confidence. DFT often gives a metal weak moments that the real one lacks, so this one's may not be real."]}, "run_times": {"this_property": ["Our DFT code, r²SCAN single point with density of states (13 atoms, 8×8×8 k-mesh, 15×15×15 k-mesh for the density of states, spin-polarised): 2.6 min on 16 vCPUs (AMD EPYC)."]}}